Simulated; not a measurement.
{"formula": "Cr5Rh6Ir", "space_group": "Immm", "property": "Bader charges", "method": {"name": "r²SCAN, with Bader's analysis of the density", "program": "our DFT code", "known_error": "In our tests on over 100 crystals, our DFT code's and VASP's mean charges of an element differed by 0.01 e in the median, and by about 0.3 e at most, in perchlorates, where our DFT code's match a calculation with all the electrons."}, "notes": ["Sites are numbered by element in the order of the structure's list, and are given only where an element's atoms differ by 0.05 e or more.", "A Bader charge is not an oxidation state: in a salt it's usually smaller, and in an alloy it also counts how the atoms share the space.", "Our own script averages the atoms' charges, and gives any maximum of the density on a bond between two like atoms of a non-metal or metalloid to those atoms.", "Electrons between the atoms, as in an electride, count as an atom's unless the density has a maximum there.", "The values leave out spin–orbit coupling.", "The remaining notes are on the crystal's structure and ground state.", "r²SCAN puts the magnetic metals Cr, Fe and Co too low in energy beside many of their compounds, so one that has been made can seem unstable, most of all where that element is among its competing phases.", "r²SCAN can give a metal moments that are too large, or that the real one lacks, and can choose the wrong order.", "r²SCAN's large moments on Cr made several metals' volumes over 5% too large in our tests."], "values": {"mean_charges_e": {"Cr": 0.85, "Rh": -0.62, "Ir": -0.53}, "charges_of_unlike_sites_e": {"Cr1": 0.79, "Cr2": 0.92, "Cr3": 0.82, "Rh1": -0.56, "Rh2": -0.66}, "mean_basin_volumes_Å3": {"Cr": 10.2, "Rh": 15.9, "Ir": 16.4}}, "structure": {"cell": {"a": 3.817, "b": 7.471, "c": 11.447}, "sites": [["Cr", "2a", 0, 0, 0], ["Cr", "4i", 0, 0, 0.3386], ["Cr", "4j", 0.5, 0, 0.1657], ["Rh", "4h", 0, 0.2521, 0.5], ["Rh", "8l", 0, 0.2491, 0.1669], ["Ir", "2d", 0.5, 0, 0.5]], "relaxed_in": "r²SCAN", "starting_structure": "a calculated one from the Alexandria database"}, "ground_state": {"method": "r²SCAN", "program": "our DFT code", "energy_above_hull_meV_per_atom": 7, "magnetic_order": "antiferromagnetic"}, "run_times": {"this_property": ["Our DFT code, r²SCAN single point with Bader charges (24 atoms, 270 k-points, spin-polarised): 51 s on 16 vCPUs (AMD EPYC)."]}}